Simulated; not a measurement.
{"formula": "C32H30CoN2O10", "space_group": "P-1", "property": "band gap and magnetic moments under pressure", "method": {"name": "r²SCAN+rVV10, from cells of slightly less and more volume with the shape and atoms relaxed, at 0 K", "program": "dft", "known_error": "In our tests of r²SCAN on nine mostly stiff crystals without moments, the gap's dE/d ln V was on average 1.0 eV from the measured one and its dE/dP 7 meV per GPa, though a soft crystal's error per GPa can be many times that, and those tests say nothing of a magnet's slopes."}, "notes": ["The remaining notes are on the crystal's structure and ground state.", "Without a U, the gap in r²SCAN+rVV10 of a compound with moments on an open d shell can be several times too narrow.", "r²SCAN+rVV10 can choose the wrong magnetic order, or give one to a crystal that really has none."], "caution": "The crystal's structure or ground state is in some doubt; see the notes after the results.", "structure": {"cell": {"a": 5.332, "b": 10.142, "c": 13.512, "alpha": 94.15, "beta": 100.11, "gamma": 99.21}, "sites": [["N", "2i", 0.0265, 0.9715, 0.8412], ["H", "2i", 0.0555, 0.5132, 0.1623], ["H", "2i", 0.0617, 0.6572, 0.5907], ["H", "2i", 0.1167, 0.1498, 0.5172], ["H", "2i", 0.2171, 0.9168, 0.5073], ["H", "2i", 0.1687, 0.7311, 0.773], ["H", "2i", 0.2575, 0.4723, 0.5197], ["H", "2i", 0.2765, 0.2179, 0.007], ["H", "2i", 0.3459, 0.133, 0.1943], ["H", "2i", 0.3585, 0.165, 0.3793], ["H", "2i", 0.3268, 0.5643, 0.0371], ["H", "2i", 0.4051, 0.0702, 0.859], ["H", "2i", 0.4181, 0.0571, 0.6776], ["H", "2i", 0.5107, 0.7062, 0.1163], ["H", "2i", 0.5072, 0.1344, 0.0067], ["H", "2i", 0.5095, 0.3666, 0.1127], ["Co", "1a", 0, 0, 0], ["C", "2i", 0.0293, 0.9448, 0.6327], ["C", "2i", 0.0295, 0.9347, 0.5218], ["C", "2i", 0.1177, 0.7243, 0.05], ["C", "2i", 0.1806, 0.093, 0.2259], ["C", "2i", 0.1863, 0.1096, 0.3291], ["C", "2i", 0.196, 0.6095, 0.6396], ["C", "2i", 0.2358, 0.0221, 0.8044], ["C", "2i", 0.2436, 0.0127, 0.7024], ["C", "2i", 0.2473, 0.5759, 0.1844], ["C", "2i", 0.2598, 0.6528, 0.7429], ["C", "2i", 0.319, 0.6444, 0.0949], ["C", "2i", 0.3057, 0.5075, 0.5994], ["C", "2i", 0.381, 0.6586, 0.3538], ["C", "2i", 0.4457, 0.5003, 0.2332], ["C", "2i", 0.4399, 0.5984, 0.8078], ["C", "2i", 0.4834, 0.4532, 0.665], ["O", "2i", 0.1155, 0.3289, 0.9647], ["O", "2i", 0.2012, 0.842, 0.0286], ["O", "2i", 0.2286, 0.6754, 0.265], ["O", "2i", 0.3433, 0.1363, 0.0306], ["O", "2i", 0.3946, 0.7306, 0.4306]], "relaxed_in": "r²SCAN+rVV10", "starting_structure": "a measured one from the Crystallography Open Database"}, "values": {"gap_slope_with_pressure_meV_per_GPa": null, "gap_slope_with_log_volume_eV": null, "least_direct_gap_slope_with_log_volume_eV": null, "log_moment_slope_with_log_volume": null, "hydrostatic_bulk_modulus_GPa": null}, "ground_state": {"method": "r²SCAN+rVV10", "program": "dft", "energy_above_hull_meV_per_atom": 169, "band_gap_eV": 1.79, "magnetic_order": "ferromagnetic", "kind_of_order_is_decided_in_this_method": false}, "notes_on_the_results": {"notes": ["Under pressure the structure rearranges, with atoms moving by up to 0.15 Å, so the numbers that follow may be far off, and don't count as results. With 2% less and more volume (steps of 0.02 in ln V), and the shape and atoms relaxed, in the same magnetic order, the pressure changes by +0.30 and −0.25 GPa, which is a bulk modulus of 13.8 GPa. Each 1% of volume changes a by 0.26%, b by 0.59% and c by −0.04%, and the angles too. The r²SCAN+rVV10 gap changes by −6 meV when squeezed and by +5 meV when stretched, so dE/d ln V is 0.27 eV and dE/dP is −19.3 meV per GPa. The least direct gap changes by −6 meV when squeezed and by +5 meV when stretched, so its dE/d ln V is 0.28 eV and its dE/dP is −20.5 meV per GPa. The moments are too weak for a slope, at 0.042 μB per atom. From the squeezed cell to the stretched one, the integral of the spin density's size is 0.042, 0.042 and 0.042 μB per atom.", "The remaining notes are on the crystal's structure and ground state.", "Its volume ends 6% smaller than in the measured structure from which it began. The calculation leaves out thermal and zero-point expansion.", "The magnetic order is undecided, since the lowest states are too close to rank with confidence."]}, "run_times": {"this_property": ["r²SCAN+rVV10 relaxation in a fixed cell, 11 runs (75 atoms, 56 k-points, spin-polarised): from 2.3 min (1 step) to 10 min (11 steps) on 16 vCPUs, summing to 64 min.", "r²SCAN+rVV10 single point with band energies, 3 runs (75 atoms, 56 k-points, bands at 60 k-points, spin-polarised): 2.1 to 2.6 min each on 16 vCPUs (Intel Xeon), summing to 7.0 min.", "Together these used 19 vCPU-hours."]}}